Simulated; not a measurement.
{"formula": "Mg4NiPt5", "space_group": "P4/mmm", "property": "optical response and colour of a metal", "method": {"name": "r²SCAN", "program": "dft", "known_error": "In our tests on 21 metals, its reflectance near 633 nm missed the measured one by 4 percentage points in the median, but by 19 to 28 in copper, TiN and AuAl₂, and in an earlier test by 38 in VN."}, "notes": ["The spectrum is that of independent particles, without local fields or spin–orbit coupling. The free electrons' damping isn't calculated, but taken as 0.1 eV. The transitions between bands are smeared by 0.1 eV, and their lifetimes, which would smooth peaks and dips, are left out.", "A reflectance is a flat surface's at normal incidence, and the colour is that of its mirror reflection in daylight. They and ε are means over polarisations. The film is free-standing and has that mean ε, and the sunlight is AM1.5G. The sphere is far smaller than the wavelength, and a value for a range is a mean over photon energy.", "These are the figures of the magnetic order that is given, and can change much with that order. The plasma energy and colour can be far off if the moments are false.", "The lowest plasmon is taken as the first energy at which ε₁ rises through zero with an ε₂ under 2, or under 5 if that zero is sharp.", "The remaining notes are on the crystal's structure and ground state.", "r²SCAN can give a metal moments that are too large, or that the real one lacks, and can choose the wrong order."], "caution": "The crystal's structure or ground state is in some doubt; see the notes after the results.", "structure": {"cell": {"a": 2.925, "c": 17.526}, "sites": [["Mg", "2g", 0, 0, 0.1933], ["Mg", "2g", 0, 0, 0.3979], ["Ni", "1a", 0, 0, 0], ["Pt", "1d", 0.5, 0.5, 0.5], ["Pt", "2h", 0.5, 0.5, 0.0897], ["Pt", "2h", 0.5, 0.5, 0.2962]], "relaxed_in": "r²SCAN", "starting_structure": "a calculated one from the Alexandria database"}, "values": {"unscreened_plasma_energy_of_free_electrons_eV": 6.13, "least_unscreened_plasma_energy_over_polarisations_eV": 5.55, "polarisation_of_plasmon_and_onset": "across c", "lowest_plasmon_eV": null, "interband_onset_eV": null, "reflectance_percent": {"450 nm": 57, "550 nm": 60, "633 nm": 64, "650 nm": 64}, "permittivity_at_633_nm": {"ε1": -9.3, "ε2": 19}, "interband_ε2": {"0.5 eV": 50, "0.75 eV": 26, "1 eV": 24, "1.25 eV": 27, "1.5 eV": 25, "2 eV": 18, "3 eV": 12, "5 eV": 5.3}, "plasmonic_quality_−ε1/ε2_at_633_nm": 0.5, "colour_CIELAB": {"L*": 82, "a*": 2, "b*": 4, "C*": 4}, "sunlight_absorbed_by_an_opaque_piece_percent": 33, "daylight_through_a_10_nm_film_percent": 26, "width_of_hyperbolic_range_eV": 0.0, "absorption_of_a_small_sphere_in_water_um2_per_um3": {"400 to 700 nm": 17, "700 to 1350 nm": 4.7}, "mean_interband_ε2_from_800_to_2500_nm": 28}, "ground_state": {"method": "r²SCAN", "program": "dft", "energy_above_hull_meV_per_atom": 34, "magnetic_order": "ferromagnetic", "kind_of_order_is_decided_in_this_method": false}, "notes_on_the_results": {"notes": ["The free electrons' plasma energy is 6.13 eV (6.4 across c and 5.6 along c). The plasmon is given for light polarised across c, where the crystal conducts best. That polarisation's ε₁ first rises through zero at 8.11 eV, but with an ε₂ of 2.7 that is too damped to count as a plasmon. With such a loss a zero counts only if its width is under a fifth of its energy, and this one's width is 7.04 eV. That polarisation has no plasmon up to 24 eV.", "For light polarised across c, the ε₂ of the transitions between bands is already over 1 at 0.3 eV, the lowest energy that is looked at, so no onset is given.", "The absorption of a small sphere of it in water has no strong, clear peak between 0.5 and 5 eV, but rises to 88 μm² per μm³ by 5 eV. The sphere's plasmon needs ε₁ near −3.5 and a small ε₂.", "From 7.11 eV to 8 eV, the highest that is looked at, ε₁ is negative for one polarisation and positive for another, and that is the widest of several such stretches. But to count as hyperbolic it has to be larger in size than ε₂ in both, and no such range is 0.05 eV wide. Within that stretch it comes nearest at 7.82 eV, where ε is −0.22 + 2.8i across c and 0.25 + 3.1i along c.", "The remaining notes are on the crystal's structure and ground state.", "The magnetic order is undecided, since the lowest states are too close to rank with confidence."]}, "run_times": {"this_property": ["r²SCAN single point with independent-particle optics (10 atoms, 1,152 k-points, 153 bands, k·p interpolation between the k-points, spin-polarised): 2.3 min on 16 vCPUs (AMD EPYC)."]}}